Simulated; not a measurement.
{"formula": "LuVO4", "space_group": "I4_1/a", "property": "band gap", "method": {"name": "HSE06, without phonons or spin–orbit coupling, but for the values that name the coupling", "program": "dft", "known_error": "In our tests on 35 oxides of early transition metals to which it gave over 4 eV, HSE06's gap was always wider than the measured one, mostly an edge of absorption, by 1.0 eV on average."}, "notes": ["The remaining notes are on the crystal's structure and ground state.", "A real form can lie above another if it is made at high pressure or temperature. DFT can also misrank two forms, as r²SCAN puts rutile above anatase, and hcp Co above bcc."], "structure": {"origin_choice": 2, "cell": {"a": 4.97, "c": 10.991}, "sites": [["Lu", "4a", 0, 0.25, 0.125], ["V", "4b", 0, 0.25, 0.625], ["O", "16f", 0.1502, 0.006, 0.2938]], "relaxed_in": "r²SCAN", "starting_structure": "a calculated one from the Materials Project"}, "values": {"band_gap_eV": 4.18, "gap_type": "direct", "valence_top_at": "Γ", "conduction_bottom_at": "Γ", "least_direct_gap_eV": 4.18, "band_gap_with_spin_orbit_eV": 4.17}, "measured": ["Measured on LuVO4 (I41/amd): band gap 3.8 eV (single crystal).", "Measured on LuVO4 (I41/amd): band gap 3.87 eV (luminescence excitation spectra).", "Measured on LuVO4 (I41/amd): band gap 3.79 eV (normal-incidence reflectance maximum).", "Measured on LuVO4 (I41/amd): band gap 3.76 eV (optical absorption).", "Measured on LuVO4 (I41/amd): optical gap 3.76 eV (at an unstated temperature, by optical absorption, on a single crystal)."], "ground_state": {"method": "r²SCAN", "program": "dft", "energy_above_hull_meV_per_atom": 21, "band_gap_eV": 2.94, "magnetic_order": "none"}, "notes_on_the_results": {"notes": ["The gap with spin–orbit coupling is HSE06's, less the 0.01 eV that the coupling takes from the gap in r²SCAN on this structure.", "The remaining notes are on the crystal's structure and ground state.", "The crystal's relaxation began in space group C2/c with 12 atoms in the primitive cell, and ended within 0.03 Å of the higher symmetry of space group I4_1/a.", "The crystal lies 21 meV per atom above another structure of this formula, a measured one (COD 9013518) in space group I4_1/amd."]}, "run_times": {"this_property": ["HSE06 single point with band energies (12 atoms, 75 k-points, bands at 2 k-points): 21 s on 16 vCPUs (AMD EPYC).", "r²SCAN+SOC single point with band energies (12 atoms, 75 k-points, with a search for the band edges): 39 s on 16 vCPUs (AMD EPYC).", "Together these used 16 vCPU-minutes.", "Of these, the runs added for a study of the band edges with spin–orbit coupling used 10 vCPU-minutes."]}}